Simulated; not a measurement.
{"formula": "GaAlBi2", "space_group": "R3m", "property": "shifts of the vibrations at Γ with pressure", "method": {"name": "harmonic modes at Γ, from force constants by displacements in r²SCAN+rVV10, in cells with 2% less and more volume, with the shape and atoms relaxed", "program": "The DFT code, with our own scripts for the modes and their slopes", "known_error": "In our only test on a metal, Sb, the slope was nearly twice the measured one, while in 14 insulators without moments, half of 62 measured slopes, all under 10 cm⁻¹ per GPa, were met within 0.4."}, "notes": ["A Grüneisen parameter is −d ln ν/d ln V, and a slope is that times the frequency over the bulk modulus, both at zero pressure and 0 K.", "Under 50 cm⁻¹ neither a Grüneisen parameter nor a slope counts as a value, since a small error in the forces can change them much.", "In our tests, two codes' Grüneisen parameters differed by up to 0.15 for lines above 170 cm⁻¹, and mostly by up to 0.4 for those from 90 to 150, and none under 90 was compared. For a line near 90 cm⁻¹ that pressure softens fast, they were −5.9 and −4.4.", "In our tests on 20 non-magnetic metals in r²SCAN, 1.5 times the k-points along each axis changed the highest line's Grüneisen parameter by 3% or less in 18, and by 10 and 14% in the other two.", "The k-points can move a metal's low modes far: in our tests a denser mesh raised one by half in one metal, and made a large imaginary one real in another.", "The vibrations are calculated without spin–orbit coupling, which can shift them with such heavy atoms."], "caution": "Some of these results are doubtful; see the notes after them.", "values": {"highest_mode_slope_cm-1_per_GPa": 7.5, "highest_mode_gruneisen_parameter": 1.18, "least_gruneisen_parameter_of_modes_from_50_cm-1": 1.0, "modes": [{"frequency_cm-1": 32, "symmetry": "E", "allowed_in": "Raman and infrared", "gruneisen_parameter": null, "slope_cm-1_per_GPa": null, "kinetic_energy_and_motion": "Bi 82%"}, {"frequency_cm-1": 108, "symmetry": "A1", "allowed_in": "Raman and infrared", "gruneisen_parameter": 1.0, "slope_cm-1_per_GPa": 2.4, "kinetic_energy_and_motion": "Bi 99%"}, {"frequency_cm-1": 186, "symmetry": "E", "allowed_in": "Raman and infrared", "gruneisen_parameter": 1.41, "slope_cm-1_per_GPa": 5.7, "kinetic_energy_and_motion": "Ga 74%, Bi 25%; stretches Ga–Bi"}, {"frequency_cm-1": 189, "symmetry": "A1", "allowed_in": "Raman and infrared", "gruneisen_parameter": 1.28, "slope_cm-1_per_GPa": 5.3, "kinetic_energy_and_motion": "Ga 86%; stretches Ga–Bi"}, {"frequency_cm-1": 285, "symmetry": "E", "allowed_in": "Raman and infrared", "gruneisen_parameter": 1.24, "slope_cm-1_per_GPa": 7.7, "kinetic_energy_and_motion": "Al 89%; stretches Al–Bi"}, {"frequency_cm-1": 293, "symmetry": "A1", "allowed_in": "Raman and infrared", "gruneisen_parameter": 1.18, "slope_cm-1_per_GPa": 7.5, "kinetic_energy_and_motion": "Al 94%; stretches Al–Bi"}], "bulk_modulus_GPa": 46, "percent_change_of_axes_for_1_percent_of_volume": {"a": 0.33, "c": 0.33}}, "structure": {"cell": {"a": 4.477, "c": 21.928}, "sites": [["Ga", "3a", 0, 0, 0], ["Al", "3a", 0, 0, 0.4996], ["Bi", "3a", 0, 0, 0.1247], ["Bi", "3a", 0, 0, 0.6251]], "relaxed_in": "r²SCAN+rVV10", "starting_structure": "a guess, made by putting other elements into another crystal's structure, and relaxing or resizing it with learned potentials"}, "ground_state": {"method": "r²SCAN+rVV10", "program": "dft", "energy_above_hull_meV_per_atom": 18, "magnetic_order": "none"}, "notes_on_the_results": {"notes": ["If it's really a metal, free electrons largely hide the infrared lines.", "A separate calculation of its harmonic spectrum, by frozen waves, found no imaginary mode at its own wavevectors.", "The remaining notes are on the crystal's structure and ground state.", "The ground state's bands, in r²SCAN+rVV10, touch or overlap only slightly, and that functional can close a real gap.", "Spin–orbit coupling takes the ground state's density of states at the Fermi level from 0.01 to 0.03 per eV per atom."]}, "run_times": {"this_property": ["r²SCAN+rVV10 relaxation in a fixed cell, 5 runs (4 atoms, 1,728 k-points): from 9 s (1 step) to 36 s (4 steps) on 16 vCPUs, summing to 86 s.", "r²SCAN+rVV10 finite-difference Γ-point phonons with their ground state, 3 runs (4 atoms, 1,728 k-points): 1.8 to 3.4 min each on 16 vCPUs, summing to 7.6 min.", "Together these used 2.4 vCPU-hours."]}}